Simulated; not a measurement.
{"formula": "HfTiCu2Si4", "space_group": "P4mm", "property": "optical response and colour of a metal", "method": {"name": "r²SCAN", "program": "dft", "known_error": "In our tests on 21 metals, its reflectance near 633 nm missed the measured one by 4 percentage points in the median, but by 19 to 28 in copper, TiN and AuAl₂, and in an earlier test by 38 in VN."}, "notes": ["The spectrum is that of independent particles, without local fields or spin–orbit coupling. The free electrons' damping isn't calculated, but taken as 0.1 eV. The transitions between bands are smeared by 0.1 eV, and their lifetimes, which would smooth peaks and dips, are left out.", "A reflectance is a flat surface's at normal incidence, and the colour is that of its mirror reflection in daylight. They and ε are means over polarisations. The film is free-standing and has that mean ε, and the sunlight is AM1.5G. The sphere is far smaller than the wavelength, and a value for a range is a mean over photon energy. The dip is the lowest clear local minimum from 390 to 750 nm, and its place is only rough.", "r²SCAN puts the filled d bands of Cu too high, so any transitions from them begin too low, in a true metal by some tenths of an eV.", "The lowest plasmon is taken as the first energy at which ε₁ rises through zero with an ε₂ under 2, or under 5 if that zero is sharp. The strongest peak of energy loss can lie far higher. Over 8 eV ε₁ often grazes zero, so the plasmon can be many eV wide, and another zero could have counted. Its energy hasn't been tested against measurement."], "values": {"unscreened_plasma_energy_of_free_electrons_eV": 3.9, "least_unscreened_plasma_energy_over_polarisations_eV": 3.43, "polarisation_of_plasmon_and_onset": "across c", "lowest_plasmon_eV": 18.77, "interband_onset_eV": null, "reflectance_percent": {"450 nm": 52, "550 nm": 52, "633 nm": 56, "650 nm": 57}, "permittivity_at_633_nm": {"ε1": 0.3, "ε2": 24}, "dip_in_reflectance": {"wavelength_nm": 500, "reflectance_percent": 48}, "interband_ε2": {"0.5 eV": 51, "0.75 eV": 24, "1 eV": 26, "1.25 eV": 24, "1.5 eV": 28, "2 eV": 23, "3 eV": 17, "5 eV": 13}, "colour_CIELAB": {"L*": 77, "a*": 5, "b*": 1, "C*": 5}, "sunlight_absorbed_by_an_opaque_piece_percent": 44, "daylight_through_a_10_nm_film_percent": 22, "width_of_hyperbolic_range_eV": 0.0, "absorption_of_a_small_sphere_in_water_um2_per_um3": {"400 to 700 nm": 13, "700 to 1350 nm": 4.2}, "mean_interband_ε2_from_800_to_2500_nm": 27}, "structure": {"cell": {"a": 3.617, "c": 8.756}, "sites": [["Hf", "1a", 0, 0, 0], ["Ti", "1b", 0.5, 0.5, 0.4655], ["Cu", "2c", 0.5, 0, 0.7212], ["Si", "1a", 0, 0, 0.5408], ["Si", "1b", 0.5, 0.5, 0.8981], ["Si", "2c", 0.5, 0, 0.2421]], "relaxed_in": "r²SCAN", "starting_structure": "a calculated one from the Open Quantum Materials Database"}, "ground_state": {"method": "r²SCAN", "program": "dft", "energy_above_hull_meV_per_atom": 14, "magnetic_order": "none"}, "notes_on_the_results": {"notes": ["The free electrons' plasma energy is 3.90 eV (4.1 across c and 3.4 along c). The plasmon is given for light polarised across c, where the crystal conducts best. That polarisation's ε₁ first rises through zero at 0.93 eV, but with an ε₂ of 26 that is too damped to count as a plasmon. The lowest zero that is sharp, or has little loss, is the plasmon at 18.77 eV.", "Up to 8 eV, the mean ε₂ of the transitions between bands has a local peak of 35 at 1.6 eV. For light polarised across c, the ε₂ of the transitions between bands is already over 1 at 0.3 eV, the lowest energy that is looked at, so no onset is given. A clear window, in which it stays under 1 just above the plasmon, is looked for only where the plasmon lies under 5 eV.", "At 633 nm, by axis, ε is −1.5 + 24i across c and 3.9 + 24i along c. Depending on the polarisation, it reflects 58% across c and 54% along c, a contrast of 3 points by the unrounded values.", "The absorption of a small sphere of it in water has no strong, clear peak between 0.5 and 5 eV, but rises to 40 μm² per μm³ by 5 eV. The sphere's plasmon needs ε₁ near −3.5 and a small ε₂.", "From 1.71 eV to 2.25 eV, ε₁ is negative for one polarisation and positive for another, and that is the widest of several such stretches. But to count as hyperbolic it has to be larger in size than ε₂ in both, and no such range is 0.05 eV wide. Within that stretch it comes nearest at 2.08 eV, where ε is −1.8 + 21i across c and 4.6 + 23i along c."]}, "run_times": {"this_property": ["r²SCAN single point with independent-particle optics (8 atoms, 576 k-points, 93 bands, k·p interpolation between the k-points): 66 s on 4 vCPUs (AMD EPYC)."]}}